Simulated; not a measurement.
{"material": "amorphous La₀.₆Si₀.₄O₁.₄₆N₀.₁₆ on 4H-SiC", "family": "amorphous insulators on GaN and silicon carbide", "design": {"channel": "4H-SiC", "host": "La", "guest": "Si", "share": 0.4, "nitrogen": 0.1}, "what": "one cell of amorphous La₀.₆Si₀.₄O₁.₄₆N₀.₁₆", "formula": "La24N6O59Si16", "method": "Quenched from the melt with the learned potential PET-MAD, which also gave the vibrations, and relaxed with its cell in r²SCAN (our DFT code). The gap with vibrations is from one snapshot, so its difference from the gap at rest is noisy. A gap is at Γ. It passes over one filled level for every 20 anions, and up to as many empty ones that are spread over fewer than ten atoms. The optical permittivity is from r²SCAN in VASP.", "check_against_measurements": {"summary": "Barriers for holes were compared with 18 photoemission values from three groups, mostly of simple oxides on GaN. A change of insulator within one group's values was 0.63 eV off, against 1.03 eV for predicting no change, but among the metal oxides alone it was hardly better than predicting no change. Barriers for electrons failed the same check (1.6 eV off, no better than no change), and oxynitrides, the interface's own dipole and the other properties are unchecked.", "properties": {"barrier for holes": {"bar": "missed, with an error in a change of 0.63 eV, where 0.5 was allowed and predicting no change gives 1.03", "least_change_taken_as_resolved": "0.65 eV"}}, "failed": {"barrier for electrons": "an error in a change of 1.63 eV, against a bar of 0.50 and 1.60 for predicting no change"}}, "known_limit": "Against 12 measured cases on GaN and SiC, ten of this method's conduction edges were within about 0.8 eV, as often high as low. MgO's was about 3 eV too low, and that of an oxide of Al and Ti 1.5 eV too high. So a change in the barrier for electrons between insulators was no better than predicting none.", "caveats": ["By our own rule, a cell is partly crystallised if its cations' strongest Bragg peak is over half a perfect crystal's. Glassy ones have 0.15 to 0.4 of it, and some lie between.", "The hybrid's gaps of these glasses can miss those of real films by about 2 eV either way. Silica's is 9.9 eV against a measured 8.9 (Afanas'ev and Stesmans, 2000), and MgO's barriers on GaN are 2.3 eV for holes and 0.1 for electrons, against a measured 1.2 and 2.8 (Supardan and colleagues, 2019)."], "quench_ps": 13.8, "partly_crystallised": false, "density_g_cm3": 4.781, "optical_permittivity_zz": 3.502, "gap_ev": {"r2scan": 3.645, "hse06": 4.189, "dielectric_dependent_pbe0": 5.196, "dielectric_dependent_pbe0_with_vibrations": 5.38}, "cations": {"La": {"anions_around": 6.75, "median_bond_angstrom": 2.525}, "Si": {"anions_around": 4.0, "median_bond_angstrom": 1.64}}, "largest_force_left_ev_angstrom": 0.048, "structure_from_learned_potential": {"lattice_angstrom": [[11.819, 0.0, 0.0], [0.0, 11.819, 0.0], [0.0, 0.0, 11.819]], "sites_fractional": [["O", 0.1372, 0.5076, 0.6887], ["O", 0.2243, 0.2366, 0.2369], ["O", 0.082, 0.9042, 0.5946], ["O", 0.0768, 0.605, 0.49], ["O", 0.4759, 0.7744, 0.7055], ["O", 0.0857, 0.8371, 0.815], ["La", 0.3902, 0.1577, 0.6119], ["La", 0.7582, 0.5948, 0.1943], ["Si", 0.6459, 0.8748, 0.2268], ["La", 0.2298, 0.4027, 0.345], ["La", 0.9939, 0.9257, 0.2224], ["La", 0.04, 0.083, 0.4937], ["La", 0.865, 0.3296, 0.3684], ["N", 0.3503, 0.1992, 0.424], ["O", 0.8976, 0.4084, 0.5784], ["O", 0.3485, 0.4025, 0.9633], ["La", 0.6917, 0.1777, 0.6463], ["N", 0.7818, 0.6691, 0.9819], ["O", 0.7268, 0.8978, 0.9224], ["Si", 0.9684, 0.3135, 0.6457], ["O", 0.9722, 0.3279, 0.7823], ["O", 0.0394, 0.3891, 0.2987], ["Si", 0.1902, 0.0718, 0.9667], ["La", 0.5526, 0.1059, 0.3417], ["O", 0.9156, 0.1624, 0.0233], ["O", 0.5343, 0.3464, 0.6168], ["O", 0.7753, 0.3755, 0.1579], ["O", 0.8455, 0.5345, 0.3599], ["O", 0.5822, 0.7624, 0.2792], ["Si", 0.8187, 0.8539, 0.4064], ["Si", 0.4438, 0.7592, 0.2954], ["La", 0.8354, 0.5903, 0.5535], ["O", 0.6417, 0.5314, 0.5511], ["Si", 0.284, 0.1374, 0.318], ["O", 0.401, 0.8858, 0.3314], ["O", 0.6367, 0.2385, 0.0419], ["N", 0.3768, 0.434, 0.2095], ["O", 0.2771, 0.4564, 0.5295], ["La", 0.977, 0.6812, 0.8954], ["O", 0.3749, 0.0915, 0.2196], ["O", 0.6906, 0.3162, 0.4683], ["N", 0.29, 0.326, 0.7235], ["Si", 0.0175, 0.8379, 0.6928], ["La", 0.2436, 0.8488, 0.4593], ["O", 0.5602, 0.3106, 0.2336], ["Si", 0.4691, 0.686, 0.8115], ["O", 0.7159, 0.9232, 0.3371], ["La", 0.6909, 0.8326, 0.7057], ["O", 0.7278, 0.1805, 0.2538], ["O", 0.013, 0.6959, 0.6725], ["La", 0.2846, 0.8697, 0.7641], ["O", 0.5653, 0.1013, 0.5276], ["O", 0.1007, 0.3119, 0.5899], ["Si", 0.7844, 0.8102, 0.0098], ["O", 0.6008, 0.6832, 0.8548], ["O", 0.1914, 0.0356, 0.3416], ["O", 0.0248, 0.3846, 0.0387], ["N", 0.2462, 0.7099, 0.619], ["O", 0.8746, 0.7659, 0.3139], ["O", 0.5046, 0.4375, 0.4096], ["La", 0.4849, 0.3787, 0.8133], ["O", 0.9734, 0.1539, 0.3314], ["O", 0.9633, 0.5921, 0.1061], ["O", 0.5223, 0.1896, 0.7945], ["O", 0.685, 0.4716, 0.8838], ["O", 0.166, 0.5284, 0.1683], ["La", 0.6078, 0.0689, 0.9155], ["La", 0.3325, 0.5777, 0.062], ["La", 0.2921, 0.9139, 0.1578], ["Si", 0.0676, 0.5102, 0.0737], ["O", 0.119, 0.0178, 0.076], ["O", 0.7714, 0.7903, 0.5175], ["La", 0.8272, 0.3182, 0.9431], ["Si", 0.6817, 0.2742, 0.168], ["O", 0.3893, 0.735, 0.1713], ["La", 0.3852, 0.2656, 0.1026], ["O", 0.2175, 0.2025, 0.0059], ["La", 0.0416, 0.2224, 0.1621], ["O", 0.4404, 0.5625, 0.7618], ["O", 0.6449, 0.0035, 0.7312], ["O", 0.5722, 0.9706, 0.1703], ["La", 0.4189, 0.5976, 0.5652], ["Si", 0.5987, 0.4065, 0.5111], ["O", 0.9162, 0.9474, 0.4249], ["La", 0.0343, 0.6314, 0.3041], ["N", 0.1328, 0.8112, 0.2667], ["O", 0.3785, 0.7248, 0.9047], ["O", 0.3036, 0.9942, 0.954], ["O", 0.1154, 0.0832, 0.8531], ["O", 0.8929, 0.8831, 0.7261], ["O", 0.1278, 0.5568, 0.9561], ["Si", 0.7149, 0.6043, 0.8717], ["O", 0.5827, 0.5332, 0.2156], ["O", 0.9127, 0.1922, 0.6057], ["O", 0.3926, 0.6802, 0.3935], ["La", 0.928, 0.0259, 0.888], ["Si", 0.5043, 0.4376, 0.2694], ["La", 0.1642, 0.3464, 0.8747], ["O", 0.7705, 0.1606, 0.8426], ["O", 0.7992, 0.6328, 0.7645], ["O", 0.7367, 0.8184, 0.1393], ["Si", 0.2097, 0.3969, 0.6323], ["O", 0.9193, 0.8477, 0.0154], ["O", 0.3097, 0.9747, 0.6085], ["Si", 0.1305, 0.6298, 0.6149]]}, "structure_after_r2scan": {"lattice_angstrom": [[12.076, -0.261, 0.176], [-0.261, 11.832, -0.109], [0.176, -0.109, 11.703]], "sites_fractional": [["O", 0.1511, 0.5093, 0.6777], ["O", 0.2279, 0.2427, 0.2683], ["O", 0.0832, 0.9025, 0.5779], ["O", 0.1244, 0.6005, 0.4659], ["O", 0.4857, 0.768, 0.7128], ["O", 0.0925, 0.8291, 0.8012], ["La", 0.3998, 0.1573, 0.6215], ["La", 0.7634, 0.594, 0.1938], ["Si", 0.6423, 0.8788, 0.2057], ["La", 0.2101, 0.4269, 0.3504], ["La", 0.9491, 0.932, 0.2033], ["La", 0.0208, 0.0664, 0.4753], ["La", 0.861, 0.3303, 0.3689], ["N", 0.3782, 0.1721, 0.4302], ["O", 0.9276, 0.4238, 0.5731], ["O", 0.3484, 0.4011, 0.9713], ["La", 0.6955, 0.18, 0.6514], ["N", 0.7811, 0.6646, 0.9794], ["O", 0.7256, 0.8907, 0.9157], ["Si", 0.9825, 0.3197, 0.6335], ["O", 0.9823, 0.3238, 0.773], ["O", 0.0334, 0.3644, 0.3004], ["Si", 0.1813, 0.07, 0.9664], ["La", 0.542, 0.0907, 0.3432], ["O", 0.9161, 0.1602, 0.0253], ["O", 0.5362, 0.3335, 0.6242], ["O", 0.7725, 0.3816, 0.1614], ["O", 0.8536, 0.5346, 0.3592], ["O", 0.5588, 0.7692, 0.2274], ["Si", 0.7897, 0.8436, 0.4066], ["Si", 0.4334, 0.7745, 0.2842], ["La", 0.8138, 0.5716, 0.5551], ["O", 0.6158, 0.5432, 0.5804], ["Si", 0.2902, 0.1378, 0.3292], ["O", 0.4085, 0.9042, 0.3237], ["O", 0.6495, 0.2304, 0.0495], ["N", 0.3768, 0.4471, 0.224], ["O", 0.2974, 0.4486, 0.5264], ["La", 0.9784, 0.677, 0.8869], ["O", 0.3616, 0.0942, 0.212], ["O", 0.7137, 0.3654, 0.5005], ["N", 0.2902, 0.3244, 0.7251], ["Si", 0.026, 0.829, 0.6796], ["La", 0.2654, 0.8682, 0.4796], ["O", 0.5528, 0.3195, 0.2276], ["Si", 0.4793, 0.6764, 0.8156], ["O", 0.6924, 0.9083, 0.3335], ["La", 0.695, 0.8303, 0.7071], ["O", 0.7146, 0.199, 0.2753], ["O", 0.0223, 0.6881, 0.6473], ["La", 0.2959, 0.8513, 0.7831], ["O", 0.577, 0.105, 0.5301], ["O", 0.1141, 0.3129, 0.5793], ["Si", 0.7855, 0.8062, 0.9982], ["O", 0.61, 0.6651, 0.8455], ["O", 0.1973, 0.0372, 0.3618], ["O", 0.0236, 0.3871, 0.0381], ["N", 0.2535, 0.7183, 0.6227], ["O", 0.8536, 0.7632, 0.3123], ["O", 0.5131, 0.4339, 0.4198], ["La", 0.4856, 0.3786, 0.8197], ["O", 0.9683, 0.1135, 0.2985], ["O", 0.9632, 0.5963, 0.1037], ["O", 0.527, 0.1884, 0.8098], ["O", 0.6867, 0.4592, 0.8864], ["O", 0.1549, 0.5326, 0.1742], ["La", 0.6169, 0.0663, 0.9255], ["La", 0.3286, 0.5782, 0.0659], ["La", 0.2549, 0.9187, 0.1684], ["Si", 0.0651, 0.5157, 0.0725], ["O", 0.1001, 0.0192, 0.0715], ["O", 0.7409, 0.7705, 0.513], ["La", 0.8326, 0.3139, 0.9515], ["Si", 0.6768, 0.2804, 0.1765], ["O", 0.3475, 0.7414, 0.1831], ["La", 0.3803, 0.2721, 0.1156], ["O", 0.2192, 0.1982, 0.0143], ["La", 0.0533, 0.2206, 0.16], ["O", 0.4328, 0.5568, 0.7648], ["O", 0.6547, 0.0022, 0.7312], ["O", 0.5936, 0.9847, 0.1478], ["La", 0.422, 0.6093, 0.5638], ["Si", 0.594, 0.4152, 0.5284], ["O", 0.8764, 0.9441, 0.441], ["La", 0.029, 0.6588, 0.3058], ["N", 0.0952, 0.8347, 0.2543], ["O", 0.3994, 0.7192, 0.9187], ["O", 0.282, 0.9843, 0.9535], ["O", 0.1134, 0.0967, 0.8534], ["O", 0.9028, 0.8667, 0.7192], ["O", 0.1306, 0.5641, 0.9567], ["Si", 0.7202, 0.5917, 0.8696], ["O", 0.5904, 0.5394, 0.2341], ["O", 0.9158, 0.2053, 0.5815], ["O", 0.4052, 0.7027, 0.3972], ["La", 0.9277, 0.03, 0.8784], ["Si", 0.5037, 0.4438, 0.2792], ["La", 0.1639, 0.3332, 0.8739], ["O", 0.78, 0.1593, 0.8424], ["O", 0.8107, 0.6144, 0.7639], ["O", 0.7478, 0.8293, 0.1324], ["Si", 0.2215, 0.3956, 0.6297], ["O", 0.9176, 0.8491, 0.994], ["O", 0.3265, 0.9672, 0.6337], ["Si", 0.1444, 0.6281, 0.602]]}, "run_times": ["r²SCAN and HSE06 on the channel's crystal in our DFT code (8 atoms): 8 s on 16 vCPUs (Intel Xeon).", "melt, quench and vibrations of the glass with PET-MAD, 6 runs (105 atoms): 1,453 to 2,570 s each on 4 vCPUs (AMD EPYC, Intel Xeon).", "r²SCAN relaxation of the glass in our DFT code, 6 runs (105 atoms): 165 to 677 s each on 16 vCPUs (AMD EPYC).", "levels of the glass in our DFT code, once with HSE06 and twice with dielectric-dependent PBE0, 6 runs (105 atoms): 251 to 598 s each on 16 vCPUs (AMD EPYC, Intel Xeon).", "melt and quench of the insulator on the channel with PET-MAD, 10 runs (271 atoms): 1,059 to 2,061 s each on 16 vCPUs (AMD EPYC).", "r²SCAN relaxation of the stack in our DFT code, 10 runs (367 atoms): 208 to 428 s each on 16 vCPUs (AMD EPYC, Intel Xeon)."]}